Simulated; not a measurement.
{"formula": "Ba4Cu3Ge20", "space_group": "Pm-3n", "property": "the elastic constants, and the bulk, shear and Young's moduli, in HSE06", "method": {"name": "small strains in HSE06, starting from the crystal as relaxed in HSE06", "program": "dft", "run_in": "HSE06", "as_run": ["The DFT code strained the relaxed crystal in HSE06. Its stresses are corrected for a coarse k-mesh by runs of r²SCAN. r²SCAN has next to no gap there, so that correction is rough. In our tests on six metals, a third fewer k-points along each axis of the coarse mesh moved the bulk modulus by up to 1% and the shear modulus by up to 17%."], "by_quantity": ["elastic constant C₁₁, elastic constant C₁₂, elastic constant C₁₃, elastic constant C₃₃, elastic constant C₄₄, elastic constant C₆₆, isotropic Poisson's ratio, isotropic shear modulus, isotropic Young's modulus: HSE06; perhaps far from converged in the k-mesh"], "in_general": "The crystal is relaxed in HSE06, with D3 dispersion if its ground state is in HSE06+D3 or has layers, chains or molecules, and strained slightly along each independent direction, in its magnetic order. Each cell's atoms are relaxed on a coarse k-mesh, and r²SCAN's change of stress on a fine one corrects for that, except in magnetic, correlated or nearly gapless insulators. The moduli are Hill's means at 0 K. The DFT code relaxes the crystal and each strained cell's atoms, and gives the stresses. Our own scripts combine them and fit the constants.", "caveats": ["A hybrid's shear constants of a metal may be far from converged on this k-mesh, and any instability may be the mesh's. In one test in PBE0, C₁₁ − C₁₂ ran from −29 to +86 GPa over five meshes.", "Those differ slightly, which adds to the error of any difference between the runs, and can by itself fail a check."]}, "caution": "Some of these results are doubtful; see the notes after them.", "values": {"bulk_modulus_in_HSE06_in_GPa": 62, "shear_modulus_in_HSE06_in_GPa": 29, "Young's_modulus_in_HSE06_in_GPa": 75}, "structure": {"cell": {"a": 10.716}, "sites": [["Ba", "2a", 0, 0, 0], ["Ba", "6c", 0.25, 0, 0.5], ["Cu", "6d", 0.25, 0.5, 0], ["Ge", "16i", 0.1831, 0.1831, 0.1831], ["Ge", "24k", 0, 0.1189, 0.3148]], "relaxed_in": "HSE06", "starting_structure": "a measured one from the Crystallography Open Database"}, "notes_on_the_results": {"notes": ["The DFT code strained the relaxed crystal in HSE06. Its stresses are corrected for a coarse k-mesh by runs of r²SCAN. r²SCAN has next to no gap there, so that correction is rough. In our tests on six metals, a third fewer k-points along each axis of the coarse mesh moved the bulk modulus by up to 1% and the shear modulus by up to 17%.", "Elastic constants in GPa (atoms relaxed under strains of about 2%): C₁₁ = 91.4, C₁₂ = 48.0, C₄₄ = 35.1.", "A polycrystal, by Hill's mean: bulk modulus 62.5 GPa, shear modulus 29.0 GPa, Young's modulus 75.3 GPa, Poisson's ratio 0.30.", "A strain moves atoms by up to 0.14 Å, so a constant may depend on the strain's size.", "Held at HSE06's lattice and not its own, and with its atoms relaxed, r²SCAN gives a bulk modulus of 62.4 GPa and a shear modulus of 32.2 GPa."]}, "run_times": {"this_calculation": ["r²SCAN relaxation in a fixed cell for the elastic constants, 3 runs (54 atoms, 6×6×6 k-mesh): from 12 min (3 steps) to 77 min (7 steps) on 16 vCPUs, summing to 2.0 h.", "HSE06 relaxation in a fixed cell for the elastic constants, 2 runs (54 atoms, 4 k-points): 20 min (5 steps) and 30 min (6 steps) on 32 vCPUs (Intel Xeon).", "r²SCAN single point for the elastic constants, 2 runs (54 atoms, 4 k-points): 46 to 47 s each on 4 vCPUs (Intel Xeon).", "r²SCAN single point for the elastic constants, 2 runs (54 atoms, 6×6×6 k-mesh): 8.7 to 15 min each on 16 vCPUs (Intel Xeon).", "Together these used 65 vCPU-hours."]}}